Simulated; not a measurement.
{"title": "H₂O breaking the Ge–Ge chain bond of (*Ge)(*GeH)₂Ge(OH), with a second H₂O as the proton's relay, on Ge(110), with one H on each top Ge atom", "sort": "cleavage of a chain bond", "process": "chemical etching, by neutral molecules or atoms in a vacuum, with no ions, light or solvent", "equation": "(*Ge)(*GeH)₂Ge(OH) + H₂O(g) + H₂O(g) → (*Ge)(*GeH)Ge(OH)₂ + *GeH₂ + H₂O(g)", "notation": "A star marks an atom that is bound to the rest of the solid, a dot a dangling bond, and (g) one molecule or atom in the gas.", "surface": "Ge(110), with one H on each top Ge atom. On the reacting Ge atom, OH took the place of H.", "molecules": ["H₂O, water"], "series": [{"series": "A molecule breaks one of a surface atom's bonds (the etchant: H₂O; the surface: Ge(110), with one H on each top Ge atom; the site: 1; the bond: to *GeH (a chain bond); the atom's end groups: (OH); the atom's bonds to the solid: 3)", "what_changes": "the proton's relay", "here": "H₂O"}, {"series": "A molecule breaks one of a surface atom's bonds (the etchant: H₂O; the proton's relay: H₂O; the surface: Ge(110), with one H on each top Ge atom; the site: 1; the atom's end groups: (OH); the atom's bonds to the solid: 3; the kind of bond: one to the solid)", "what_changes": "the bond", "here": "to *GeH (a chain bond)"}, {"series": "A molecule breaks one of a surface atom's bonds (the etchant: H₂O; the proton's relay: H₂O; the surface: Ge(110), with one H on each top Ge atom; the site: 1; the bond: to *GeH (a chain bond); the atom's bonds to the solid: 3)", "what_changes": "the atom's end groups", "here": "(OH)"}, {"series": "A molecule breaks one of a surface atom's bonds (the etchant: H₂O; the proton's relay: H₂O; the atom's end groups: (OH); the atom's bonds to the solid: 3; the kind of bond: one to the solid)", "what_changes": "the surface and its site, and where an atom has unlike bonds the one that breaks", "here": "Ge(110), with one H on each top Ge atom; site 1; (*Ge)(*GeH)₂Ge(OH); bond to *GeH (a chain bond)"}, {"series": "A molecule breaks one of a surface atom's bonds (the etchant: H₂O; the proton's relay: H₂O; the surface: Ge(110), with one H on each top Ge atom; the site: 1; the atom's end groups at first: (OH); the kind of bond: one to the solid; the earlier steps' gas: H₂O)", "what_changes": "the number of earlier steps on that atom, and where an atom has unlike bonds the one that breaks", "here": "0, (*Ge)(*GeH)₂Ge(OH), bond to *GeH (a chain bond)"}], "method": {"slab": "The slab was cut from the bulk crystal, with 5 atomic layers and an H-capped back. The lowest layer and its H are held. For this record DFT relaxed all but the 24 held atoms of the slab's 85 (Ge₆₀H₂₄O), in a periodic cell of 12.00 by 11.31 Å at 90° (1.36 nm²) that is 27.5 Å high. The cell's sides and the held atoms' places were set beforehand, with our DFT code, another plane-wave PAW code.", "dft": "Plane-wave PAW DFT in VASP 6.6.1, with a cutoff of 500 eV, a 2×2 mesh of k-points shifted from Γ by 0.5 and 0.5 of a step, Gaussian smearing of 0.01 eV and a dipole correction. Each gas is one molecule in a box, at the same cutoff. The PAW datasets are VASP's Ge_GW, Ge_d, H_GW and O_GW_new, whose projectors are applied in real space on slabs. Of an element's two, the one with the d shell as valence is for its atoms in the bonds that the search named, those that leave, those bound to N, O or F before the step, and a gas's. Structures were converged on r²SCAN+rVV10's own forces, to 0.045 eV/Å unless a doubt says otherwise, by our optimiser, in which a learned potential only chooses the next point. Each energy is then a single point from a fresh start, with its total moment held at a whole number. Where a closed shell on a slab had orbitals that polarise easily, or a narrow gap, a start with opposed moments was tried too, and a triplet if that won, if the gap was narrow or, in r²SCAN+rVV10, if one atom had filled and empty levels close together. A molecule with a small gap was tried at other total moments. Other methods began from r²SCAN+rVV10's moments, and on a slab kept an open shell's total. The lowest state is given, and that search can miss a lower one. The values in HSE06-D3(BJ), rev-vdW-DF2 and RPBE are such single points on r²SCAN+rVV10's structures, and not those methods' own minima or saddles. RPBE has no dispersion term, so can put a state that dispersion binds, as it does a large adsorbed molecule, far too high. Short launches in RPBE start each run, seed its spins, and print the charges of r²SCAN+rVV10's orbitals, which they then hold still. Their energies and forces, of which VASP can warn, aren't used. HSE06's exact exchange is on VASP's coarser grid (PRECFOCK = Fast), which by an estimate puts about 1% of such cases off by 0.02 to 0.05 eV, or over 10% of a small value.", "search": "Paths were searched with the potential PET-MAD (PET-MAD-S 1.6, learned from r²SCAN without spin), with D3(BJ) added. From 2 choices of reacting atoms it relaxed 176 poses with the bonds half made, tried to climb from 26 of them to saddles, and drove the bonds from 16 other starts, and found 17 paths, repeats included. 7 of the lowest paths were then tried in DFT. The record gives one that runs downhill from the gas if there is one, and otherwise the lowest, preferring those without side reactions. Each saddle has a negative curvature in DFT, and was followed down on both sides. A lower path, or another reaction altogether, may exist. Any barrier between the gas and the path's start wasn't searched for in DFT. Beside those counts, a second search from 35 new starts, with another learned potential, offered DFT two further paths. The path that is given came from it. The lowest product was also sought by a second search, from new starts. Adsorbed forms were then sought again, by 236 relaxations on PET-MAD, this time also keeping those in which a proton passes to a base. DFT relaxed none of the new forms.", "clusters": "A value “on a cluster” is the slab's in HSE06-D3(BJ), plus the named method's less HSE06-D3(BJ)'s on H18Ge6O3, which is cut from each structure around the reacting atoms, with H on its 10 cut bonds. A gas is its own cluster. Those runs are PySCF's, all-electron and scalar-relativistic (X2C), with density fitting and no counterpoise correction. The functionals are in x2c-TZVPPall with added diffuse functions, and the VV10 and rVV10 terms are evaluated on densities that were converged without them. Whatever the cluster leaves out, such as most of a molecule's binding by dispersion, stays the hybrid's. As a test of the cut, the change from r²SCAN+rVV10 to HSE06-D3(BJ) in the barrier differs by 0.02 eV between cluster and slab, or 1% of that value. In six steps of deposition, ωB97M-V's values on a cluster lay a mean 0.07 eV (6%) from its values on the whole slab in our DFT code, mostly binding more, and 0.19 eV (25%) for one adsorption.", "zero_point_terms": "They are harmonic, from the vibrations of 17 atoms at and around the reacting bonds, with all the others held. DFT's are from central differences of 0.03 Å, which soften the turning of an X–H, so that a free H₂'s or HF's reads up to about 200i cm⁻¹. "}, "known_errors": ["Where 17 saddles from the same search were set against experiments, mostly for small molecules on silicon and metals, r²SCAN+rVV10's energy from the gas was off by 0.38 eV on average (70% of their mean size), and too low in 16. Against seven measured activation energies of eliminations from silanes, halodisilanes and germanes in the gas, r²SCAN+rVV10 with zero-point terms was off by 0.18 eV on average (8%), and missed our mark on the changes between like reactions (0.28 eV off, or about 100% of their mean size). On those molecules ωB97M-V (7%) and CCSD(T) (5%) met our marks. The highest step of one atom's removal didn't predict the measured activation energies of eight whole etches of Si and SiO₂, and missed our mark. Three of those, all by halogens or their atoms, had a stage for which no path to a stable product was found, and the other five were off by 0.8 eV on average (about 80%). These checks, and any counts of repeated searches, are from calculations in our DFT code, another code. The quickest 26 of 28 steps that were searched afresh in both codes had the same sort of outcome, though in one a search found only a part of the path. Their r²SCAN+rVV10 barriers and other energies differed by a mean 0.018 eV (under 2%), and by at most 0.05 eV but for two reaction energies (0.13 and 0.28 eV), whose searches probably found different products. The other 2 weren't compared.", "In a random 44 steps with a whole barrier, a harder search from another seed moved that by a mean 0.04 eV (3%), and lowered no highest saddle by over 0.05 eV, but in two it found only a barrier 0.3 or 0.5 eV (5 or 48%) higher. Of eight with a partial or stray path, it lowered one by 1.05 eV (75% of those barriers' mean). Of 11 with no barrier, it gave a saddle in one. ", "Energies are electronic ones, extrapolated to no smearing, with no zero-point, thermal or entropy terms and no spin–orbit coupling. They hold for this slab and coverage, and the slab's size wasn't varied for this case.", "A lower adsorbed form may still lie nearby. "], "doubts": ["Some of these results are doubtful; see the notes after them."], "reacting_bonds": {"mechanism_searched": "The reacting Ge atom gains OH, and the Ge atom from which it parts gains H. The proton goes by way of a second H₂O, which takes it and gives up one of its own.", "site_and_mechanism": "by a relay", "bonds_to_form": ["Ge49–O86", "O89–H87", "Ge55–H90"], "bonds_to_break": ["O86–H87", "O89–H90", "Ge49–Ge55"]}, "outcome": "One saddle was found on the path.", "values": [{"quantity": "barrier", "definition": "The energy of the saddle less that of the adsorbed complex. The path itself starts 0.24 eV above the latter, and no barrier between those two was calculated.", "eV": {"r²SCAN+rVV10": 2.33, "HSE06-D3(BJ)": 2.51, "rev-vdW-DF2": 2.25, "RPBE": 2.77, "ωB97M-V on a cluster": 2.58}, "agreement": "The slab's 3 methods with dispersion span 0.26 eV, or 11% of r²SCAN+rVV10's value.", "zero_point_term_to_add_eV": {"r²SCAN+rVV10": -0.16}}, {"quantity": "saddle's energy from the gas", "definition": "The energy of the saddle less that of the reactants apart. It's negative where the saddle lies below the gas's level.", "eV": {"r²SCAN+rVV10": 1.44, "HSE06-D3(BJ)": 1.7, "rev-vdW-DF2": 1.43, "RPBE": 2.42, "ωB97M-V on a cluster": 1.79}, "agreement": "The slab's 3 methods with dispersion agree on the sign, and span 0.27 eV, or 19% of r²SCAN+rVV10's value. RPBE, without dispersion, has the same sign as r²SCAN+rVV10.", "zero_point_term_to_add_eV": {"r²SCAN+rVV10": 0.04}}, {"quantity": "reverse barrier", "definition": "The energy of the saddle less that of the path's end.", "eV": {"r²SCAN+rVV10": 0.9, "HSE06-D3(BJ)": 0.98, "rev-vdW-DF2": 0.78, "RPBE": 0.96, "ωB97M-V on a cluster": 1.19}, "agreement": "The slab's 3 methods with dispersion span 0.20 eV, or 22% of r²SCAN+rVV10's value.", "zero_point_term_to_add_eV": {"r²SCAN+rVV10": -0.04}}, {"quantity": "adsorption energy", "definition": "The energy of the adsorbed complex less that of the reactants apart. It's negative where the gas binds, before it reacts. Only places near the reacting sites were searched.", "eV": {"r²SCAN+rVV10": -0.9, "HSE06-D3(BJ)": -0.82, "rev-vdW-DF2": -0.82, "RPBE": -0.35, "ωB97M-V on a cluster": -0.79}, "agreement": "The slab's 3 methods with dispersion agree on the sign, and span 0.08 eV, or 9% of r²SCAN+rVV10's value. RPBE, without dispersion, has the same sign as r²SCAN+rVV10.", "zero_point_term_to_add_eV": {"r²SCAN+rVV10": 0.2}}, {"quantity": "reaction energy", "definition": "The energy of the products apart less that of the reactants apart. It's negative where the step releases energy. The surface after was relaxed from this path's end, and may not be in its lowest form.", "eV": {"r²SCAN+rVV10": 0.85, "HSE06-D3(BJ)": 0.99, "rev-vdW-DF2": 0.94, "RPBE": 1.51, "ωB97M-V on a cluster": 0.88}, "agreement": "The slab's 3 methods with dispersion agree on the sign, and span 0.14 eV, or 16% of r²SCAN+rVV10's value. RPBE, without dispersion, has the same sign as r²SCAN+rVV10.", "zero_point_term_to_add_eV": {"r²SCAN+rVV10": 0.01}}, {"quantity": "reaction energy before anything leaves", "definition": "The energy of the path's end less that of the reactants apart.", "eV": {"r²SCAN+rVV10": 0.53, "HSE06-D3(BJ)": 0.72, "rev-vdW-DF2": 0.66, "RPBE": 1.46, "ωB97M-V on a cluster": 0.6}, "agreement": "The slab's 3 methods with dispersion agree on the sign, and span 0.19 eV, or 36% of r²SCAN+rVV10's value. RPBE, without dispersion, has the same sign as r²SCAN+rVV10.", "zero_point_term_to_add_eV": {"r²SCAN+rVV10": 0.09}}, {"quantity": "desorption energy of what leaves", "definition": "The energy of the products apart less that of the path's end. It includes the surface's relaxation afterwards, and no barrier to it was searched for.", "eV": {"r²SCAN+rVV10": 0.31, "HSE06-D3(BJ)": 0.28, "rev-vdW-DF2": 0.28, "RPBE": 0.05, "ωB97M-V on a cluster": 0.28}, "agreement": "The slab's 3 methods with dispersion agree on the sign, and span 0.03 eV, or 10% of r²SCAN+rVV10's value. RPBE, without dispersion, has the same sign as r²SCAN+rVV10.", "zero_point_term_to_add_eV": {"r²SCAN+rVV10": -0.07}}], "rate_constants": {"about": "log₁₀ of rates in s⁻¹ over one saddle at one site, by harmonic transition-state theory. Each takes its method's energies, and r²SCAN+rVV10's quantum vibrations of the atoms that the zero-point terms cover, with those under 50 cm⁻¹ raised to that. The spread is that of the methods with dispersion. It isn't the whole error, since tunnelling, other paths, anharmonic motion and the other atoms' entropy are left out. None is given where a barrier is too low for the theory, or from a molecule that the method binds by under 3kT. They haven't been checked against measurements, and aren't rates of growth or etching.", "tables": [{"of": "From the adsorbed complex over the saddle. The molecule can desorb instead, so this doesn't rank gases by how readily they react.", "rates": [{"celsius": 25, "log10_per_second": {"r²SCAN+rVV10": -25.1, "HSE06-D3(BJ)": -28.2, "rev-vdW-DF2": -23.7, "RPBE": -32.4, "ωB97M-V on a cluster": -29.3}, "spread_in_decades": 5.6}, {"celsius": 250, "log10_per_second": {"r²SCAN+rVV10": -9.5, "HSE06-D3(BJ)": -11.3, "rev-vdW-DF2": -8.8, "RPBE": -13.7, "ωB97M-V on a cluster": -11.9}, "spread_in_decades": 3.1}, {"celsius": 600, "log10_per_second": {"r²SCAN+rVV10": -1.3, "HSE06-D3(BJ)": -2.3, "rev-vdW-DF2": -0.8, "RPBE": null, "ωB97M-V on a cluster": -2.7}, "spread_in_decades": 1.9}]}, {"of": "Backwards from the path's end over the saddle. The molecule can desorb instead, so this doesn't rank gases by how readily they react.", "rates": [{"celsius": 25, "log10_per_second": {"r²SCAN+rVV10": -3.2, "HSE06-D3(BJ)": -4.5, "rev-vdW-DF2": -1.1, "RPBE": null, "ωB97M-V on a cluster": -8.1}, "spread_in_decades": 7.0}, {"celsius": 250, "log10_per_second": {"r²SCAN+rVV10": 2.7, "HSE06-D3(BJ)": 2.0, "rev-vdW-DF2": 3.9, "RPBE": null, "ωB97M-V on a cluster": -0.1}, "spread_in_decades": 4.0}, {"celsius": 600, "log10_per_second": {"r²SCAN+rVV10": 5.8, "HSE06-D3(BJ)": null, "rev-vdW-DF2": null, "RPBE": null, "ωB97M-V on a cluster": null}}]}]}, "notes": ["A separate search over sites and conformers found no product of this equation alone that lies more than 0.05 eV below this path's."], "states": {"about": "All of these are r²SCAN+rVV10's, unless a key names another method. An atom's number is its place in the cell, and a bonded neighbour is any atom within about 1.3 times the sum of the covalent radii, which at a saddle can be a mere contact. Energies count from the surface before the step, with any arriving gas far away. An imaginary wavenumber is from DFT's curvature along a direction that the optimiser's model gave, so its size is roughly a lower limit. Stiff vibrations are the harmonic ones above 1300 cm⁻¹, of the atoms around the reacting bonds alone. A slab's gap and edges are those of the whole thin slab at its k-points, surface states and underside included, so they aren't the material's own. Those points omit Γ, so they can overstate even the slab's gap, and serve only to compare states. Where a molecule has no bound empty level, its LUMO is a state of its box. The dipole is the whole cell's, and is positive where its positive end is on top. Bader's charges are left out where their basins were doubtful, and on a slab with covalent bonds between like atoms, where their signs can mislead. Hirshfeld's are on another scale, and are usually several times smaller. ", "in_order": [{"state": "the surface before the step", "is": "a minimum", "lengths_Å": {"Ge49–Ge55": 2.44}, "stiff_vibrations_per_cm": [2044, 2048, 2062, 3739], "bonded_neighbours_Å": {"Ge49": "O84 1.81, Ge57 2.43, Ge55 2.44, Ge45 2.45", "Ge55": "H78 1.54, Ge53 2.43, Ge38 2.44, Ge49 2.44"}, "hirshfeld_charges_e": {"Ge49": 0.17, "Ge55": 0.05}, "gap_eV": {"r²SCAN+rVV10": 2.12, "HSE06-D3(BJ)": 2.47}, "band_edges_from_the_vacuum_eV": {"r²SCAN+rVV10": {"highest_filled": -5.13, "lowest_empty": -3.0}, "HSE06-D3(BJ)": {"highest_filled": -5.3, "lowest_empty": -2.84}}, "dipole_e_Å": -0.13}, {"state": "the first arriving gas", "is": "a molecule of H₂O", "lengths_Å": {"O86–H87": 0.96}, "stiff_vibrations_per_cm": [1629, 3778, 3882], "bonded_neighbours_Å": {"O86": "H87 0.96, H88 0.96", "H87": "O86 0.96"}, "hirshfeld_charges_e": {"O86": -0.31, "H87": 0.15}, "homo_lumo_gap_eV": {"r²SCAN+rVV10": 7.19, "HSE06-D3(BJ)": 7.95}}, {"state": "the second arriving gas", "is": "a molecule of H₂O", "lengths_Å": {"O89–H90": 0.96}, "stiff_vibrations_per_cm": [1629, 3778, 3882], "bonded_neighbours_Å": {"O89": "H90 0.96, H91 0.96", "H90": "O89 0.96"}, "hirshfeld_charges_e": {"O89": -0.31, "H90": 0.15}, "homo_lumo_gap_eV": {"r²SCAN+rVV10": 7.19, "HSE06-D3(BJ)": 7.95}}, {"state": "the adsorbed complex", "is": "a minimum off the path, the lowest that was found with the gas whole, which may lie at another site", "energy_eV": -0.9, "lengths_Å": {"O89–H87": 1.82, "O86–H87": 0.98, "O89–H90": 0.98, "O86–H85": 1.8, "H90–O84": 1.9}, "bonded_neighbours_Å": {"O84": "H85 0.98, Ge49 1.81", "H85": "O84 0.98", "O86": "H88 0.96, H87 0.98", "H87": "O86 0.98", "O89": "H91 0.96, H90 0.98", "H90": "O89 0.98"}, "hirshfeld_charges_e": {"O84": -0.29, "H85": 0.1, "O86": -0.26, "H87": 0.12, "O89": -0.27, "H90": 0.11}, "gap_eV": {"r²SCAN+rVV10": 2.13, "HSE06-D3(BJ)": 2.48}, "dipole_e_Å": 0.05}, {"state": "the path's start", "is": "a minimum", "energy_eV": -0.66, "lengths_Å": {"Ge49–O86": 3.5, "O89–H87": 1.96, "Ge55–H90": 3.54, "O86–H87": 0.97, "O89–H90": 0.96, "Ge49–Ge55": 2.44}}, {"state": "the saddle", "is": "a saddle", "energy_eV": 1.44, "lengths_Å": {"Ge49–O86": 1.89, "O89–H87": 1.1, "Ge55–H90": 1.92, "O86–H87": 1.35, "O89–H90": 1.15, "Ge49–Ge55": 3.5}, "angles_deg": {"H87–O86–Ge49": 105, "Ge55–Ge49–O86": 62, "O86–H87–O89": 161, "H90–O89–H87": 90, "O89–H90–Ge55": 159, "Ge49–Ge55–H90": 64}, "imaginary_wavenumber_per_cm": 706, "bonded_neighbours_Å": {"Ge49": "O84 1.81, O86 1.89, Ge57 2.46, Ge45 2.47", "Ge55": "H78 1.56, H90 1.92, Ge38 2.43, Ge53 2.46", "O86": "H88 0.97, Ge49 1.89", "H87": "O89 1.10", "O89": "H91 0.97, H87 1.10, H90 1.15", "H90": "O89 1.15, Ge55 1.92"}, "hirshfeld_charges_e": {"Ge49": 0.29, "Ge55": -0.03, "O86": -0.23, "H87": 0.11, "O89": -0.16, "H90": 0.06}, "gap_eV": {"r²SCAN+rVV10": 1.92, "HSE06-D3(BJ)": 2.28}, "dipole_e_Å": 0.15}, {"state": "the path's end", "is": "a minimum", "energy_eV": 0.53, "lengths_Å": {"Ge49–O86": 1.82, "O89–H87": 0.97, "Ge55–H90": 1.54, "O86–H87": 1.91, "O89–H90": 2.84, "Ge49–Ge55": 3.47}, "bonded_neighbours_Å": {"Ge49": "O84 1.80, O86 1.82, Ge57 2.46, Ge45 2.49", "Ge55": "H78 1.53, H90 1.54, Ge38 2.39, Ge53 2.42", "O86": "H88 0.97, Ge49 1.82", "H87": "O89 0.97", "O89": "H91 0.96, H87 0.97", "H90": "Ge55 1.54"}, "hirshfeld_charges_e": {"Ge49": 0.31, "Ge55": 0.12, "O86": -0.27, "H87": 0.1, "O89": -0.3, "H90": -0.07}, "gap_eV": {"r²SCAN+rVV10": 2.03, "HSE06-D3(BJ)": 2.39}, "dipole_e_Å": 0.0}, {"state": "the surface after the step", "is": "a minimum", "lengths_Å": {"Ge49–O86": 1.8, "Ge55–H90": 1.53, "Ge49–Ge55": 3.46}, "stiff_vibrations_per_cm": [2043, 2046, 2087, 2099, 3730, 3742], "bonded_neighbours_Å": {"Ge49": "O84 1.80, O86 1.80, Ge57 2.47, Ge45 2.49", "Ge55": "H90 1.53, H78 1.54, Ge38 2.40, Ge53 2.42", "O86": "H88 0.97, Ge49 1.80", "H90": "Ge55 1.53"}, "hirshfeld_charges_e": {"Ge49": 0.31, "Ge55": 0.12, "O86": -0.3, "H90": -0.08}, "gap_eV": {"r²SCAN+rVV10": 2.03, "HSE06-D3(BJ)": 2.39}, "band_edges_from_the_vacuum_eV": {"r²SCAN+rVV10": {"highest_filled": -5.03, "lowest_empty": -3.0}, "HSE06-D3(BJ)": {"highest_filled": -5.21, "lowest_empty": -2.82}}, "dipole_e_Å": -0.07}, {"state": "the leaving gas", "is": "a molecule of H₂O", "lengths_Å": {"O89–H87": 0.96}, "stiff_vibrations_per_cm": [1633, 3775, 3878], "bonded_neighbours_Å": {"H87": "O89 0.96", "O89": "H91 0.96, H87 0.96"}, "hirshfeld_charges_e": {"H87": 0.15, "O89": -0.31}, "homo_lumo_gap_eV": {"r²SCAN+rVV10": 7.2, "HSE06-D3(BJ)": 7.95}}]}, "structures": {"about": "Positions in Å of the reacting groups and the atoms that hold them, with the vacuum along +z. The minima and saddles are r²SCAN+rVV10's. The slab is periodic in its plane, so two bonded atoms may be printed a cell apart.", "the path's start": "Ge38 3.99 4.19 13.26; Ge45 5.98 0.01 13.22; Ge49 5.99 1.45 15.19; Ge53 1.98 1.40 15.26; Ge55 3.96 2.79 15.29; Ge57 8.02 2.82 15.21; H78 3.96 3.83 16.42; O84 6.01 0.35 16.65; O86 3.97 1.61 18.05; H87 4.54 2.34 18.36; H88 4.60 0.92 17.82; O89 5.82 3.81 18.55; H90 5.67 4.49 17.88; H91 6.72 3.51 18.38", "the saddle": "Ge38 3.96 4.25 13.23; Ge45 5.99 -0.09 13.25; Ge49 6.44 1.01 15.42; Ge53 2.12 1.51 15.22; Ge55 3.80 3.29 15.46; Ge57 8.02 2.88 15.23; H78 2.72 4.33 15.92; O84 7.40 -0.15 16.43; O86 5.14 0.82 16.77; H87 5.35 1.87 17.60; H88 5.41 0.00 17.21; O89 5.40 2.90 17.99; H90 4.92 3.28 17.02; H91 6.33 3.19 17.95", "the path's end": "Ge38 3.92 4.34 13.11; Ge45 6.02 -0.05 13.32; Ge49 6.44 1.01 15.54; Ge53 2.08 1.46 15.21; Ge55 3.76 3.19 15.21; Ge57 8.05 2.86 15.30; H78 3.42 4.18 16.32; O84 7.36 -0.17 16.54; O86 5.02 0.88 16.67; H87 5.33 2.36 17.83; H88 5.23 0.11 17.22; O89 5.64 3.20 18.22; H90 5.24 2.83 15.43; H91 5.95 2.96 19.10"}, "notes_on_the_results": {"doubts": ["Another proposed path, which might be lower, came to nothing in DFT. It reacted in another way first."]}, "run_times": ["relaxations with the learned potential PET-MAD and D3(BJ) (85 atoms): 67 s on 8 vCPUs (AMD EPYC).", "search for the step's paths with the learned potential PET-MAD and D3(BJ) (91 atoms): 4,237 s on 16 vCPUs (Intel Xeon).", "starts for a second search with the learned potential PET-MAD and D3(BJ) (91 atoms): 294 s on 8 vCPUs (AMD EPYC).", "searches for saddles and their ends with a learned potential, and not DFT (91 atoms): 82 s on one shared H100.", "single points on a second search's paths with the learned potential PET-MAD and D3(BJ) (91 atoms): 161 s on 4 vCPUs (Intel Xeon).", "search for the lowest product with the learned potential PET-MAD and D3(BJ), 2 runs (88 to 91 atoms): 372 to 428 s each on 16 vCPUs (AMD EPYC).", "first guesses at the step's saddles with the learned potential PET-MAD and D3(BJ) (88 atoms): 260 s on 16 vCPUs (AMD EPYC).", "relaxations with a learned potential, and not DFT (88 atoms): 18 s on one shared H100.", "checks of the proposed structures with the learned potential PET-MAD and D3(BJ) (88 atoms): 17 s on 8 vCPUs (AMD EPYC).", "search for adsorbed complexes with the learned potential PET-MAD and D3(BJ), 2 runs (91 atoms): 639 to 661 s each on 16 vCPUs (AMD EPYC).", "single points of a molecule or a capped cluster in HSE06-D3(BJ), ωB97M-V, r²SCAN+rVV10, in a triple-zeta basis, in PySCF, 5 runs (21 to 27 atoms): 149 to 285 s each on 16 vCPUs (AMD EPYC, Intel Xeon).", "single points of a molecule or a capped cluster in HSE06-D3(BJ), ωB97M-V, r²SCAN+rVV10, in a triple-zeta basis, in PySCF, 2 runs (3 atoms): 10 to 12 s each on 8 vCPUs (AMD EPYC, Intel Xeon)."]}